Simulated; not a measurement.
{"material": "amorphous Si₁O₁.₇₁N₀.₁₉ on monolayer MoS₂", "family": "amorphous insulators on monolayer channels", "design": {"channel": "MoS2", "host": "Si", "guest": null, "share": 0.4, "nitrogen": 0.1}, "what": "one periodic stack of amorphous Si₁O₁.₇₁N₀.₁₉ and monolayer MoS₂, with two interfaces", "formula": "Mo12H8N8O80S24Si44", "method": "A stack is periodic, with one perfect trigonal prismatic sheet of 12 formula units between the two faces of a film of the insulator. The film was melted and quenched alone by the learned potential PET-MAD, with every mass set to 25 u, and four hydrogens on each face, which extra anions balance (two H₂O in an oxide). Restraints kept it within 21 Å, the anions apart, and each hydrogen on an anion near its face. That potential, with D3's dispersion, laid the sheet on the film and set the stack's height. Then r²SCAN+rVV10 relaxed its atoms for up to about eight steps at Γ, and r²SCAN at one other k-point lined up the sheet and the film's middle by the potentials at their atoms. The insulator's edges are medians over 6 cells of the glass alone, which PET-MAD quenched and r²SCAN relaxed. They are from PBE0 with 1/ε∞ of exact exchange, in one snapshot of PET-MAD's zero-point and 300 K vibrations. The sheet is cut from the 2H crystal, as r²SCAN+rVV10 relaxes that. Its edges are the free sheet's in HSE06, each moved as spin–orbit coupling moves r²SCAN's. The code is our DFT code, but for the crystal, the spin–orbit shifts and the glass's ε∞, which are VASP's.", "check_against_measurements": {"summary": "This method failed its check, against 20 barriers for holes by photoemission on MoS₂ and WS₂ of one or more layers. A change of insulator was 1.31 eV off (root mean square), where 0.5 was allowed and predicting no change gives 1.28. The values were 1.0 eV off, and the worst, one each of TiO₂ and ZnO, 2.5 eV. Three changes of channel on silica were 0.95 eV off, against 0.57. Six conduction edges by internal photoemission were from 0.4 eV too low to 1.4 eV too high. These figures are from before hydrogen was tethered to the anions in the melt. The channel's gap, which the barrier for electrons subtracts, is unchecked, as are the density, the permittivity and the bonds.", "properties": {}}, "caveats": ["The barriers rest on the dipoles of the film's faces, which the potential and the assumed amount of hydrogen set, and the standard errors leave that out. The potential feels no long-range field, and nothing keeps a film unpolarised. So a stack's barriers are for the film's middle, between faces whose own can differ by 2 eV. An insulator that is grown on a sheet may meet it quite differently, and its screening of the sheet's gap isn't included.", "A stack has a gap if r²SCAN gives it over 0.3 eV at its one k-point. The others are averaged in, and the mean is unsound if they are the majority.", "By our own rule, a cell is partly crystallised if its cations' strongest Bragg peak is over half a perfect crystal's. Glassy ones have 0.15 to 0.4 of it, and some lie between.", "The hybrid's gaps of these glasses can miss those of real films by about 2 eV either way. Silica's is 9.9 eV against a measured 8.9 (Afanas'ev and Stesmans, 2000).", "The quick quench leaves defects in some films, such as molecules of water, or silicon with under four anions."], "against_photoemission": "This very pair wasn't compared. In the check's SiO₂ on monolayer MoS₂, the insulator's conduction edge over the channel's valence edge is 1.41 eV above one group's measured value. In the check's SiO₂ on multilayer MoS₂, the insulator's conduction edge over the channel's valence edge is 0.97 eV above one group's measured value. Nitrogen moves the valence edge, and this design may miss by another amount.", "this_stack": {"electron_barrier_ev": 2.599, "hole_barrier_ev": 3.859, "r2scan_gap_at_one_k_point_ev": 2.132}, "mean_of_all_stacks": {"electron_barrier_ev": 3.28, "hole_barrier_ev": 3.178, "percent_with_a_gap": 87.5}, "partly_crystallised": false, "strongest_bragg_peak_of_the_cations": 0.194, "closest_pair_across_without_hydrogen": {"atoms": "S–O", "angstrom": 2.98}, "hydrogens_on_no_anion": 0, "oxygens_with_two_or_more_hydrogens": 0, "silicons_with_under_four_anions": 1, "quench_ps": 13.8, "structure_from_learned_potential": {"lattice_angstrom": [[11.0, 0.0, 0.0], [-5.5, 9.526, 0.0], [0.0, 0.0, 28.246]], "sites_fractional": [["Mo", 0.1765, 0.6776, 0.058], ["S", 0.8433, 0.3453, 0.0022], ["S", 0.8425, 0.3436, 0.1119], ["Mo", 0.3424, 0.0109, 0.0573], ["S", 0.0113, 0.6798, 0.0037], ["S", 0.0088, 0.6778, 0.113], ["Mo", 0.1758, 0.1786, 0.0566], ["S", 0.843, 0.8432, 0.002], ["S", 0.8413, 0.8451, 0.1122], ["Mo", 0.3423, 0.5114, 0.057], ["S", 0.0095, 0.1787, 0.0015], ["S", 0.0091, 0.1778, 0.1116], ["Mo", 0.51, 0.8439, 0.0571], ["S", 0.1757, 0.512, 0.0024], ["S", 0.1757, 0.5099, 0.1124], ["Mo", 0.5089, 0.3453, 0.0567], ["S", 0.1755, 0.0104, 0.0023], ["S", 0.1767, 0.0132, 0.1123], ["Mo", 0.6755, 0.6778, 0.0571], ["S", 0.3426, 0.3456, 0.0015], ["S", 0.3422, 0.3457, 0.1114], ["Mo", 0.8436, 0.0108, 0.0562], ["S", 0.5085, 0.6772, 0.0025], ["S", 0.509, 0.6776, 0.1123], ["Mo", 0.6765, 0.1771, 0.0567], ["S", 0.3419, 0.8437, 0.0025], ["S", 0.3443, 0.8456, 0.1126], ["Mo", 0.8425, 0.5114, 0.0575], ["S", 0.5088, 0.1773, 0.002], ["S", 0.5098, 0.1791, 0.1115], ["Mo", 0.0089, 0.845, 0.0579], ["S", 0.6766, 0.5119, 0.0021], ["S", 0.6748, 0.5113, 0.1121], ["Mo", 0.0096, 0.3443, 0.057], ["S", 0.6761, 0.0103, 0.0015], ["S", 0.6789, 0.0109, 0.111], ["O", 0.1603, 0.4427, 0.5311], ["O", 0.4806, 0.5028, 0.8059], ["O", 0.3057, 0.6993, 0.5038], ["O", 0.4536, 0.8183, 0.2508], ["Si", 0.8008, 0.4623, 0.7771], ["O", 0.2545, 0.2759, 0.8147], ["N", 0.5837, 0.4634, 0.6534], ["O", 0.3757, 0.306, 0.2158], ["Si", 0.9931, 0.2229, 0.3861], ["O", 0.6804, 0.1025, 0.3588], ["O", 0.6262, 0.892, 0.6926], ["Si", 0.7399, 0.793, 0.8581], ["O", 0.0499, 0.9609, 0.6504], ["O", 0.6148, 0.1859, 0.4934], ["Si", 0.6938, 0.4181, 0.684], ["O", 0.5874, 0.5849, 0.57], ["O", 0.059, 0.6214, 0.5423], ["O", 0.751, 0.9487, 0.8525], ["O", 0.9443, 0.7276, 0.489], ["N", 0.5711, 0.0649, 0.8352], ["O", 0.5768, 0.046, 0.2013], ["O", 0.7855, 0.5248, 0.8276], ["O", 0.8265, 0.4039, 0.6638], ["Si", 0.1047, 0.9188, 0.3226], ["Si", 0.8506, 0.2682, 0.6652], ["O", 0.2662, 0.9264, 0.6769], ["Si", 0.6186, 0.6165, 0.6259], ["Si", 0.5609, 0.9876, 0.2548], ["O", 0.3746, 0.3488, 0.3107], ["O", 0.7081, 0.0067, 0.2768], ["O", 0.8718, 0.9873, 0.5949], ["O", 0.9497, 0.1213, 0.4315], ["O", 0.0896, 0.5464, 0.4545], ["O", 0.2205, 0.7952, 0.7617], ["O", 0.1888, 0.8642, 0.3565], ["O", 0.0516, 0.014, 0.8142], ["Si", 0.5527, 0.6647, 0.787], ["O", 0.4491, 0.6503, 0.3182], ["O", 0.8769, 0.5234, 0.3922], ["O", 0.3385, 0.3375, 0.5618], ["Si", 0.9007, 0.6461, 0.8631], ["O", 0.1582, 0.2746, 0.273], ["Si", 0.515, 0.6107, 0.4577], ["O", 0.3829, 0.3486, 0.7291], ["Si", 0.796, 0.7712, 0.3624], ["O", 0.9153, 0.1219, 0.3409], ["Si", 0.7106, 0.4605, 0.3797], ["O", 0.5096, 0.9353, 0.5052], ["N", 0.4661, 0.6653, 0.4146], ["Si", 0.9387, 0.4555, 0.4296], ["O", 0.556, 0.2649, 0.6962], ["O", 0.4369, 0.0862, 0.3738], ["O", 0.7832, 0.7399, 0.6328], ["O", 0.0771, 0.1886, 0.8854], ["O", 0.7174, 0.2916, 0.7768], ["O", 0.9459, 0.3358, 0.3986], ["Si", 0.667, 0.3471, 0.4796], ["Si", 0.443, 0.3143, 0.6815], ["O", 0.907, 0.2387, 0.6157], ["N", 0.6925, 0.8504, 0.3541], ["Si", 0.6279, 0.0255, 0.7163], ["N", 0.4861, 0.0187, 0.7418], ["O", 0.7397, 0.5098, 0.7325], ["O", 0.1808, 0.0523, 0.7318], ["Si", 0.1474, 0.5713, 0.5088], ["O", 0.4303, 0.8472, 0.3597], ["O", 0.1183, 0.2058, 0.5036], ["O", 0.521, 0.7927, 0.8048], ["Si", 0.2081, 0.244, 0.3252], ["O", 0.9316, 0.0135, 0.7346], ["Si", 0.3252, 0.374, 0.257], ["O", 0.5247, 0.0889, 0.2874], ["Si", 0.4765, 0.6837, 0.2624], ["Si", 0.6267, 0.958, 0.8222], ["Si", 0.5065, 0.7506, 0.3645], ["O", 0.9425, 0.259, 0.7096], ["O", 0.6023, 0.395, 0.5222], ["O", 0.311, 0.1858, 0.6543], ["O", 0.9329, 0.8297, 0.3277], ["Si", 0.0952, 0.1739, 0.8296], ["O", 0.3692, 0.5309, 0.239], ["Si", 0.344, 0.858, 0.4914], ["Si", 0.2019, 0.0309, 0.6759], ["O", 0.8652, 0.7688, 0.8769], ["Si", 0.0608, 0.7151, 0.7792], ["O", 0.6313, 0.7217, 0.2434], ["O", 0.9003, 0.5687, 0.9117], ["O", 0.3604, 0.7581, 0.6956], ["N", 0.605, 0.7042, 0.896], ["O", 0.141, 0.9114, 0.2672], ["O", 0.6591, 0.0649, 0.579], ["Si", 0.825, 0.1021, 0.5805], ["O", 0.5109, 0.6453, 0.7319], ["O", 0.5062, 0.6645, 0.6419], ["N", 0.409, 0.472, 0.4911], ["O", 0.6227, 0.3908, 0.4295], ["O", 0.8692, 0.8137, 0.414], ["O", 0.1572, 0.2963, 0.3712], ["Si", 0.8465, 0.7888, 0.4697], ["O", 0.7017, 0.5967, 0.3609], ["O", 0.1655, 0.083, 0.3345], ["Si", 0.7492, 0.0176, 0.3331], ["O", 0.985, 0.7986, 0.7568], ["Si", 0.5548, 0.1547, 0.7908], ["Si", 0.9242, 0.878, 0.6123], ["O", 0.9975, 0.8243, 0.5738], ["O", 0.6761, 0.6807, 0.4775], ["O", 0.6515, 0.328, 0.3429], ["O", 0.6969, 0.1395, 0.6755], ["Si", 0.0328, 0.963, 0.7596], ["O", 0.4675, 0.2402, 0.7968], ["O", 0.2242, 0.881, 0.5197], ["O", 0.971, 0.5479, 0.766], ["Si", 0.6507, 0.078, 0.5206], ["Si", 0.3413, 0.9162, 0.3814], ["O", 0.8344, 0.409, 0.4752], ["O", 0.9067, 0.938, 0.4961], ["N", 0.8316, 0.124, 0.5187], ["O", 0.7155, 0.7352, 0.8031], ["O", 0.9962, 0.2162, 0.798], ["Si", 0.3331, 0.8783, 0.72], ["Si", 0.495, 0.447, 0.5386], ["O", 0.7373, 0.0558, 0.7628], ["Si", 0.4002, 0.3408, 0.7863], ["Si", 0.494, 0.7353, 0.6902], ["Si", 0.9533, 0.1016, 0.4876], ["O", 0.0523, 0.7213, 0.8366], ["Si", 0.2452, 0.36, 0.5197], ["Si", 0.9099, 0.1428, 0.7508], ["Si", 0.0579, 0.768, 0.5321], ["O", 0.321, 0.8852, 0.4372], ["Si", 0.575, 0.1569, 0.3405], ["H", 0.7034, 0.818, 0.2479], ["H", 0.3506, 0.21, 0.2215], ["H", 0.6201, 0.146, 0.1977], ["H", 0.0825, 0.8261, 0.2502], ["H", 0.5827, 0.6111, 0.9099], ["H", 0.9834, 0.1363, 0.898], ["H", 0.5259, 0.724, 0.9004], ["H", 0.8849, 0.4749, 0.9093]]}, "structure_after_r2scan": {"lattice_angstrom": [[11.0, 0.0, 0.0], [-5.5, 9.526, 0.0], [0.0, 0.0, 28.246]], "sites_fractional": [["Mo", 0.2307, 0.7608, 0.0571], ["S", 0.8982, 0.4264, 0.0031], ["S", 0.898, 0.4277, 0.1129], ["Mo", 0.3976, 0.094, 0.0572], ["S", 0.0641, 0.7611, 0.002], ["S", 0.0646, 0.7612, 0.1126], ["Mo", 0.232, 0.2615, 0.0574], ["S", 0.8976, 0.9274, 0.0018], ["S", 0.8982, 0.9279, 0.1126], ["Mo", 0.3982, 0.5951, 0.0574], ["S", 0.0655, 0.2618, 0.0022], ["S", 0.0655, 0.2607, 0.1129], ["Mo", 0.5645, 0.9282, 0.0576], ["S", 0.2308, 0.5938, 0.0021], ["S", 0.2318, 0.5951, 0.1128], ["Mo", 0.5649, 0.4281, 0.0576], ["S", 0.2313, 0.0946, 0.0019], ["S", 0.2311, 0.094, 0.1125], ["Mo", 0.731, 0.7612, 0.0575], ["S", 0.3987, 0.4285, 0.002], ["S", 0.3985, 0.4292, 0.1124], ["Mo", 0.8988, 0.0947, 0.0572], ["S", 0.5645, 0.7622, 0.0025], ["S", 0.5645, 0.7617, 0.113], ["Mo", 0.7312, 0.2605, 0.0576], ["S", 0.3978, 0.9276, 0.0019], ["S", 0.3961, 0.9266, 0.1122], ["Mo", 0.8978, 0.5945, 0.0574], ["S", 0.565, 0.2613, 0.0023], ["S", 0.5641, 0.2604, 0.1128], ["Mo", 0.0646, 0.9276, 0.0572], ["S", 0.7311, 0.5946, 0.0022], ["S", 0.7313, 0.5948, 0.1128], ["Mo", 0.0652, 0.4274, 0.0578], ["S", 0.7314, 0.0945, 0.002], ["S", 0.7331, 0.0945, 0.1122], ["O", 0.1447, 0.4199, 0.5314], ["O", 0.4686, 0.4826, 0.8048], ["O", 0.2912, 0.6766, 0.5047], ["O", 0.4375, 0.7977, 0.2521], ["Si", 0.789, 0.4433, 0.7782], ["O", 0.2414, 0.2556, 0.8145], ["N", 0.5718, 0.4432, 0.6538], ["O", 0.335, 0.2842, 0.2098], ["Si", 0.9798, 0.2005, 0.3866], ["O", 0.6649, 0.08, 0.36], ["O", 0.6152, 0.8713, 0.6921], ["Si", 0.7245, 0.7709, 0.8567], ["O", 0.037, 0.9412, 0.65], ["O", 0.6003, 0.1625, 0.493], ["Si", 0.6805, 0.3978, 0.6853], ["O", 0.575, 0.5624, 0.57], ["O", 0.0437, 0.5991, 0.543], ["O", 0.7353, 0.9265, 0.852], ["O", 0.9296, 0.7053, 0.4893], ["N", 0.5561, 0.0432, 0.8346], ["O", 0.5678, 0.0249, 0.2019], ["O", 0.7781, 0.5079, 0.8289], ["O", 0.813, 0.384, 0.6646], ["Si", 0.089, 0.8955, 0.3227], ["Si", 0.838, 0.2488, 0.6654], ["O", 0.2542, 0.9075, 0.6755], ["Si", 0.6059, 0.5952, 0.6259], ["Si", 0.5476, 0.9667, 0.2553], ["O", 0.353, 0.3241, 0.3063], ["O", 0.6927, 0.9837, 0.2781], ["O", 0.8585, 0.9678, 0.5952], ["O", 0.9395, 0.0994, 0.432], ["O", 0.0749, 0.5253, 0.4552], ["O", 0.2072, 0.7744, 0.7596], ["O", 0.1725, 0.8428, 0.3579], ["O", 0.0399, 0.9927, 0.8134], ["Si", 0.5396, 0.6442, 0.7861], ["O", 0.4307, 0.6264, 0.3191], ["O", 0.8617, 0.4997, 0.3928], ["O", 0.3241, 0.3169, 0.5629], ["Si", 0.8949, 0.6344, 0.863], ["O", 0.131, 0.2519, 0.2731], ["Si", 0.5, 0.5883, 0.4581], ["O", 0.368, 0.327, 0.7287], ["Si", 0.7805, 0.7491, 0.3629], ["O", 0.8992, 0.0985, 0.342], ["Si", 0.6955, 0.438, 0.3802], ["O", 0.4959, 0.9125, 0.5057], ["N", 0.4493, 0.6431, 0.4155], ["Si", 0.9239, 0.4327, 0.4303], ["O", 0.5426, 0.2442, 0.6968], ["O", 0.4216, 0.0638, 0.3745], ["O", 0.77, 0.7196, 0.6325], ["O", 0.0641, 0.1656, 0.8852], ["O", 0.7053, 0.2723, 0.7775], ["O", 0.9321, 0.3126, 0.4], ["Si", 0.6518, 0.324, 0.48], ["Si", 0.4301, 0.2937, 0.6815], ["O", 0.8939, 0.2198, 0.6156], ["N", 0.6762, 0.8272, 0.3551], ["Si", 0.6154, 0.0041, 0.7158], ["N", 0.4739, 0.9974, 0.7411], ["O", 0.725, 0.489, 0.7338], ["O", 0.1689, 0.0327, 0.7311], ["Si", 0.1324, 0.5495, 0.5095], ["O", 0.4143, 0.8249, 0.3601], ["O", 0.1037, 0.1825, 0.5052], ["O", 0.5072, 0.7717, 0.8038], ["Si", 0.1888, 0.2208, 0.3235], ["O", 0.9189, 0.9936, 0.7339], ["Si", 0.2955, 0.3505, 0.2543], ["O", 0.5106, 0.0674, 0.2881], ["Si", 0.4556, 0.6601, 0.2632], ["Si", 0.6123, 0.9367, 0.8216], ["Si", 0.4898, 0.7276, 0.3651], ["O", 0.9296, 0.2393, 0.7098], ["O", 0.5854, 0.3694, 0.5229], ["O", 0.2989, 0.1664, 0.6535], ["O", 0.9172, 0.807, 0.3282], ["Si", 0.0825, 0.1518, 0.8294], ["O", 0.3421, 0.5104, 0.2396], ["Si", 0.33, 0.8353, 0.492], ["Si", 0.1896, 0.0117, 0.6752], ["O", 0.8542, 0.7541, 0.8751], ["Si", 0.0482, 0.696, 0.7776], ["O", 0.6078, 0.6908, 0.2443], ["O", 0.904, 0.5705, 0.9131], ["O", 0.3491, 0.7395, 0.6938], ["N", 0.5875, 0.674, 0.8928], ["O", 0.1279, 0.8864, 0.2679], ["O", 0.6452, 0.0448, 0.5793], ["Si", 0.8113, 0.0823, 0.5808], ["O", 0.4968, 0.6242, 0.731], ["O", 0.4936, 0.6439, 0.6411], ["N", 0.3941, 0.4493, 0.4918], ["O", 0.608, 0.3691, 0.4302], ["O", 0.8548, 0.7918, 0.4144], ["O", 0.1431, 0.274, 0.3707], ["Si", 0.8318, 0.7665, 0.4699], ["O", 0.6867, 0.5744, 0.362], ["O", 0.1476, 0.0602, 0.3328], ["Si", 0.7331, 0.9945, 0.3341], ["O", 0.9717, 0.7784, 0.7546], ["Si", 0.542, 0.1349, 0.7905], ["Si", 0.9106, 0.858, 0.6123], ["O", 0.9833, 0.8039, 0.5737], ["O", 0.6614, 0.6571, 0.4777], ["O", 0.6356, 0.3054, 0.3436], ["O", 0.6849, 0.1186, 0.6752], ["Si", 0.0203, 0.9429, 0.7586], ["O", 0.4539, 0.2193, 0.7963], ["O", 0.2097, 0.8584, 0.5201], ["O", 0.9581, 0.5279, 0.7656], ["Si", 0.6368, 0.0558, 0.5209], ["Si", 0.3257, 0.8939, 0.382], ["O", 0.8195, 0.3872, 0.476], ["O", 0.8901, 0.915, 0.4966], ["N", 0.8177, 0.1026, 0.519], ["O", 0.7036, 0.7166, 0.8011], ["O", 0.9828, 0.1939, 0.7981], ["Si", 0.321, 0.8591, 0.7185], ["Si", 0.4803, 0.4241, 0.5391], ["O", 0.7243, 0.0353, 0.7627], ["Si", 0.3869, 0.3202, 0.7859], ["Si", 0.4818, 0.7152, 0.6893], ["Si", 0.9393, 0.0793, 0.4881], ["O", 0.0436, 0.7074, 0.8347], ["Si", 0.2303, 0.3376, 0.5207], ["Si", 0.8971, 0.1223, 0.7507], ["Si", 0.0435, 0.746, 0.5324], ["O", 0.3063, 0.8617, 0.4378], ["Si", 0.5596, 0.1341, 0.3411], ["H", 0.684, 0.786, 0.2462], ["H", 0.3011, 0.1849, 0.2111], ["H", 0.605, 0.124, 0.1977], ["H", 0.0974, 0.7968, 0.2534], ["H", 0.5721, 0.5845, 0.9079], ["H", 0.9718, 0.1117, 0.8986], ["H", 0.5071, 0.691, 0.8988], ["H", 0.9095, 0.4862, 0.9144]]}, "definitions": "The barrier for holes is the channel's valence edge less the insulator's, and that for electrons is the insulator's conduction edge less the channel's. By our own rule, the glass's valence edge passes over one filled level for every 20 anions, which in oxides usually puts it 0.2 to 0.7 eV under the highest, and with nitrogen can put it further. Its conduction edge passes over up to as many empty levels that are spread over fewer than ten atoms.", "run_times": ["r²SCAN and HSE06 on the channel in our DFT code, 2 runs (3 to 12 atoms): 8 to 30 s each on 16 vCPUs (AMD EPYC, Intel Xeon).", "melt, quench and vibrations of the glass with PET-MAD, 6 runs (119 atoms): 1,652 to 2,579 s each on 4 vCPUs (AMD EPYC).", "r²SCAN relaxation of the glass in our DFT code, 6 runs (119 atoms): 101 to 241 s each on 16 vCPUs (AMD EPYC, Intel Xeon).", "levels of the glass in our DFT code, once with HSE06 and twice with dielectric-dependent PBE0, 6 runs (119 atoms): 208 to 285 s each on 16 vCPUs (AMD EPYC).", "melt and quench of the film with PET-MAD, 16 runs (140 atoms): 854 to 2,602 s each on 4 vCPUs (AMD EPYC, Intel Xeon).", "relaxation of the sheet on the film with PET-MAD and D3, 16 runs (176 atoms): 262 to 558 s each on 4 vCPUs (Intel Xeon).", "r²SCAN+rVV10 relaxation of the stack in our DFT code, 16 runs (176 atoms): 67 to 221 s each on 16 vCPUs (AMD EPYC, Intel Xeon)."]}